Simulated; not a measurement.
{"formula": "BaPt(BO3)2", "space_group": "R-3", "property": "infrared spectrum", "method": {"name": "r²SCAN, from the harmonic vibrations at Γ and the Born charges", "program": "dft", "known_error": "In our tests of r²SCAN on 200 measured infrared and Raman lines of 41 crystals, half of the frequencies were within 1.6% and nine in ten within 7%, soft ones worst, but no intensity was compared with a measurement."}, "notes": ["By symmetry, the optical modes are 4Ag + 4Eg, seen in Raman spectra alone; and 5Au + 5Eu, seen in infrared spectra alone.", "Only a few kinds of bond are examined in naming a mode's motion, so it may also stretch others.", "The lines are at their harmonic, transverse frequencies. Stability away from Γ wasn't calculated. Intensities are areas, averaged over directions and for a mole of the formula as it's written. A relative one has the largest as 100, and is null where symmetry forbids the line. Brackets give the direction of the field that is absorbed. Only the main shares of the kinetic energy are given.", "The values leave out spin–orbit coupling.", "The remaining notes are on the crystal's structure and ground state.", "In our tests on compounds of Rh, Ir, Pd, Pt or Au with oxygen or a halogen, the gap in r²SCAN was typically 30 to 50% narrower than HSE06's, which may itself be too wide."], "structure": {"cell": {"a": 4.919, "c": 17.923}, "sites": [["Ba", "3a", 0, 0, 0], ["Pt", "3b", 0, 0, 0.5], ["B", "6c", 0, 0, 0.2252], ["O", "18f", 0.0336, 0.4142, 0.898]], "relaxed_in": "r²SCAN", "starting_structure": "a calculated one, made by putting other elements into a structure from the Materials Project or the Crystallography Open Database and relaxing it with the learned potential PET-OMat"}, "values": {"infrared_active_lines": 10, "strongest_line_cm-1": 1193, "its_intensity_km_per_mol": 7801, "total_intensity_km_per_mol": 9634, "highest_polar_longitudinal_frequency_cm-1": 1335, "lines": [{"frequency_cm-1": 91, "symmetry": "Eu (⊥ c)", "relative_intensity": 2, "raman_active": false, "kinetic_energy": "Ba 67%, Pt 19%"}, {"frequency_cm-1": 136, "symmetry": "Au (∥ c)", "relative_intensity": 2, "raman_active": false, "kinetic_energy": "Ba 66%, O 18%"}, {"frequency_cm-1": 187, "symmetry": "Eg", "relative_intensity": null, "raman_active": true, "kinetic_energy": "O 92%", "motion": "shifts BO₃ groups"}, {"frequency_cm-1": 224, "symmetry": "Ag", "relative_intensity": null, "raman_active": true, "kinetic_energy": "O 92%", "motion": "turns BO₃ groups"}, {"frequency_cm-1": 243, "symmetry": "Eu (⊥ c)", "relative_intensity": 0, "raman_active": false, "kinetic_energy": "O 85%", "motion": "turns BO₃ groups"}, {"frequency_cm-1": 261, "symmetry": "Au (∥ c)", "relative_intensity": 0, "raman_active": false, "kinetic_energy": "O 73%, Pt 23%", "motion": "turns BO₃ groups"}, {"frequency_cm-1": 406, "symmetry": "Eg", "relative_intensity": null, "raman_active": true, "kinetic_energy": "O 88%"}, {"frequency_cm-1": 425, "symmetry": "Au (∥ c)", "relative_intensity": 2, "raman_active": false, "kinetic_energy": "O 54%, B 28%, Pt 17%"}, {"frequency_cm-1": 426, "symmetry": "Eu (⊥ c)", "relative_intensity": 10, "raman_active": false, "kinetic_energy": "O 63%, Pt 25%"}, {"frequency_cm-1": 435, "symmetry": "Ag", "relative_intensity": null, "raman_active": true, "kinetic_energy": "O 74%, B 26%"}, {"frequency_cm-1": 648, "symmetry": "Eg", "relative_intensity": null, "raman_active": true, "kinetic_energy": "O 90%", "motion": "bends BO₃ groups"}, {"frequency_cm-1": 653, "symmetry": "Eu (⊥ c)", "relative_intensity": 3, "raman_active": false, "kinetic_energy": "O 91%", "motion": "bends BO₃ groups"}, {"frequency_cm-1": 748, "symmetry": "Ag", "relative_intensity": null, "raman_active": true, "kinetic_energy": "B 64%, O 36%", "motion": "bends BO₃ groups"}, {"frequency_cm-1": 751, "symmetry": "Au (∥ c)", "relative_intensity": 4, "raman_active": false, "kinetic_energy": "B 63%, O 35%", "motion": "bends BO₃ groups"}, {"frequency_cm-1": 954, "symmetry": "Ag", "relative_intensity": null, "raman_active": true, "kinetic_energy": "O 99%", "motion": "stretches B–O symmetrically"}, {"frequency_cm-1": 959, "symmetry": "Au (∥ c)", "relative_intensity": 0, "raman_active": false, "kinetic_energy": "O 99%", "motion": "stretches B–O symmetrically"}, {"frequency_cm-1": 1193, "symmetry": "Eu (⊥ c)", "relative_intensity": 100, "raman_active": false, "kinetic_energy": "B 73%, O 27%", "motion": "stretches B–O antisymmetrically"}, {"frequency_cm-1": 1265, "symmetry": "Eg", "relative_intensity": null, "raman_active": true, "kinetic_energy": "B 70%, O 30%", "motion": "stretches B–O antisymmetrically"}]}, "ground_state": {"method": "r²SCAN", "program": "dft", "energy_above_hull_meV_per_atom": 26, "magnetic_order": "none"}, "notes_on_the_results": {"notes": ["The Born charges, as means over directions and each element's atoms, are 2.92 for Ba, 3.17 for Pt, 2.41 for B and −1.82 for O. A line's dipole needn't follow from the mean Born charges, since their principal values run from 2.48 to 3.81 for Ba, from 2.19 to 3.67 for Pt, from 0.34 to 3.44 for B and from −3.07 to −0.83 for O."]}, "run_times": {"this_property": ["r²SCAN DFPT Γ-point phonons, permittivity and Born charges with their ground state (10 atoms, 196 k-points, further k-points of its own for the field's response): 58 s on 4 vCPUs (Intel Xeon 6975P-C)."]}}